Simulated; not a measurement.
{"film": "amorphous In–Zn oxide (In:Zn = 5:1)", "defect": "one added H", "series": "Added H atoms in amorphous In–Zn oxide (In:Zn = 5:1), from site to site", "method": "Plane-wave PAW DFT in our DFT code, at the one k-point (¼, ¼, ¼) and at the film's own fixed lattice. r²SCAN found the structures, with the middle of a smooth cutoff at 330 eV in the searches and then at 540 eV. HSE06, DD-PBE0 and HISS are single points at those structures, at 510 eV. DD-PBE0 has 1/ε∞ = 0.244 of exact exchange, by the film's calculated ε∞, and HISS is a double range-separated hybrid. An even number of electrons was relaxed without spin, and then tested for a lower magnetic state in r²SCAN, but in the hybrids only at saddles with a narrow gap. \"HSE06, relaxed\" is no single point, but has each structure converged again in HSE06. At each charge DFT relaxed starting structures about the site, and for a full shell that stayed there a learned potential proposed more. The lowest form at the site was taken, which needn't be the lowest in the cell. Where hops were searched, it then settled, step by step, into any lower minimum that it reaches with its electrons kept, either over less than 0.2 eV or, if that minimum is no hop away, by a way no higher than its lowest hop. Values are for the settled form unless they say otherwise. H was searched throughout one sphere, of radius 3.5 Å about an O, so its forms lie at different places. At +1 it's a hydroxyl. At −1 it was searched as H⁻ on metal, and separately as a hydroxyl beside two electrons that metals trap within 4.2 Å of the H, and a level takes the lower of those in each method unless it says otherwise. That second search mostly began by drawing two metals together as the O between them made way. It had no learned potential, hops or settling, so how fast its form arises is unknown, and charge 0 wasn't started from it. A hop moves an O or H by over 1.5 Å to another site, or changes what an H is bonded to. It keeps any trapped electrons at every minimum and saddle on its way, and in r²SCAN has a barrier back of at least 0.15 eV. Its barrier is r²SCAN's highest saddle over the start, with no zero-point energy or correction for images. Where it has several, those within 0.1 eV of that one were tested too, and some lower ones, as where its prefactor is large. Its rate adds the waiting time over any of them that lengthens the wait by a quarter or more in some method. An untested one may still be the slowest. A rate is along that one way, and counts no time in any minimum but the start. A hop's end may fall further. A single hop may be undone, so these aren't the activation energies of diffusion. Climbing-image nudged elastic bands (NEBs) ran towards the likeliest neighbouring minima. A saddle was sought at each hump, and any that converged was relaxed down both sides, until saddles, or NEBs with no hump, joined the two ends, or a few rounds had run. The lowest hops found are given, with each sort of end in turn. Rates are from harmonic transition-state theory with quantum modes and no thermal expansion, times Skodje and Truhlar's tunnelling factor for a parabolic barrier. A prefactor is one saddle's rate divided by exp(−barrier/kT), so it includes the zero-point energy, which the barrier leaves out. Every method's rate has r²SCAN's prefactor, in which any other mode within 15 cm⁻¹ of zero counts as 15. The modes are the whole cell's, at the lower cutoff. Structures and charges are r²SCAN's. In, Ga and Zn count as bonded to O within 2.65, 2.35 and 2.5 Å, and to H within 2.45, 2.2 and 2.25. A bond to O is broken or made if it passes that by 0.15 Å on both sides. Coordinates are in Å from the O, the vacant site, the H or the middle of two H.", "film's_making": "The film is modelled by 7 cubic, periodic and stoichiometric cells of 174 atoms, with no surface and no hydrogen of their own. A learned potential cooled each from a melt, at 30 K/ps from 1,900 to 700 K, at no pressure. Most compositions were cooled more slowly, but those like this one then tend to crystallise. 1 more of this film's cells was dropped for beginning to crystallise. r²SCAN relaxed the cells to zero pressure, though a cube keeps a shear stress of about 1 GPa, and aged them: it put a vacancy (neutral, and +2) or a proton at each O, or a hydride beside each metal atom, relaxed, undid that and relaxed again, and kept any form that was over 0.04 eV lower with no O–O or metal–metal bond. A wider search can still find lower ones. A sputtered or ALD film isn't made so, and its structure may differ.", "known_errors": "At 34 sites r²SCAN's search was repeated with twice the effort and another seed. Of their 50 lowest barriers, 37 stayed within 0.05 eV. The rest moved by a median of 24%, and three several-fold, mostly as the defect began in another form. At the full cutoff and with opposite finite differences, 12 hops' r²SCAN prefactors moved by 0.08 of a decade (root mean square; 20%), but the harmonic approximation itself wasn't tested. Converged again in cells eight times as large, in r²SCAN at the lower cutoff, 61 barriers moved by 0.10 eV (root mean square; 12% of their mean), and most where the defect rearranges the film widely. Nine more had saddles whose filled level lay over r²SCAN's conduction edge or within 0.3 eV of it, and at least four of those ionised. Even with their electrons kept at the defect, the nine fell by 25% on average (17% in HSE06 at those structures), and two by over 75%. At the same structures, 31 r²SCAN barriers differed in VASP by 0.05 eV (root mean square; 6%). Against the RPA at the same structures, 36 barriers of defects with H were on average 12% lower in r²SCAN, and 7 to 8% in HSE06 and DD-PBE0, while HISS's scattered by 12%. For 24 of bare vacancies, the root mean square difference was 5% in HSE06 and DD-PBE0, 10% in r²SCAN and 14% in HISS. ", "lab_check": "We found no measurement of single hops in a film, or of H⁻'s, so only H⁺'s long-range diffusion was tested. For H⁺ in crystalline In₂O₃, HSE06's diffusivity at 450 °C was 6 times the measured one, within our bar of 30 times, but its activation energy was 44% (0.21 eV) too high, which misses our bar of 25%. In amorphous InGaZnO₄, HSE06's diffusivity (a geometric mean of eight cells) was off from four measured ones by a factor of 12 (from the logarithms' root mean square), within the bar of 30, being about 12 times too low at 100 °C and 19 times too high at 400. Its activation energy was 54% (0.44 eV) over the slope through those four, which misses the bar of 25%, and the other methods' were 46 to 68% over. The search was widened after the first comparison, in which HSE06 had a factor of 14 and 61%. The four are from one study, by way of a later paper's figure, of films rich in H whose ratio we took to be 1:1:1, and don't lie on one line: deuterium's slope up to 200 °C is 0.89 eV, and H's from 300 °C is 1.29. In crystalline ZnO, where we set no bar as measured slopes disagree, HSE06's diffusivity at 300 °C was about 85 times two measured ones, which traps may lower. Models of films' anneals and transistors' drift that were built on like calculations have missed their tests against measurements.", "cell": {"atoms": "In60 Zn12 O102", "side_Å": 13.24, "film's_density_g/cm³": 6.63}, "site": "cell 5, site 113, an O that was chosen at random, apart from its cell's others, but its defect then led to a lower form of the cell, in which it needn't be a typical one", "charges": [{"charge": "+1", "start": {"hydrogen_is": "a hydroxyl", "hydrogen": [{"nearest_O_Å": 0.969, "next_O_Å": 2.11, "between_those_O_Å": 2.71, "nearest_O's_metals": "Zn at 2.04 Å (4 O), In at 2.25 Å (6 O), In at 2.37 Å (6 O)", "Bader_charge_e": 0.55}]}, "search": "21 relaxations at neighbouring places, 37 NEBs and 54 saddles", "hops": [{"hop": "the proton moves to another O", "saddles_on_the_way": 3, "at_the_highest": "H turns on its O", "H_moves_Å": [4.53], "film's_change": {"furthest_move": "O by 0.91 Å", "move_over_0.5_Å": "2 O", "bonds_broken": "1 In–O", "bonds_made": "1 In–O"}, "saddle": {"its_unstable_mode_moves_most": "H", "hydrogen": [{"nearest_O_Å": 0.974, "next_O_Å": 2.23, "between_those_O_Å": 2.76, "nearest_O's_metals": "In at 2.12 Å (5 O), In at 2.29 Å (6 O), In at 2.48 Å (6 O)", "Bader_charge_e": 0.57}], "atoms_within_3.5_Å_of_the_moving_H_xyz": "H 0.00 0.00 0.00; O -0.36 0.79 -0.45; O -1.39 -1.74 -0.04; In -0.82 -0.93 -1.89; O 1.39 -1.08 -1.56; In -0.72 1.83 1.36; Zn 1.54 -2.20 0.08; O 2.42 -0.49 1.15; O -0.03 0.31 2.78; Zn 2.85 0.06 -0.67; Zn -2.79 -0.88 0.94; Zn -0.38 -1.63 2.81; O 1.19 2.52 1.74; O 0.63 -2.78 1.67; In -2.40 1.82 -1.40", "imaginary_wavenumber_cm⁻¹": 268}, "end": {"hydrogen_is": "a hydroxyl", "hydrogen": [{"nearest_O_Å": 0.965, "next_O_Å": 2.35, "between_those_O_Å": 2.85, "nearest_O's_metals": "In at 2.17 Å (6 O), In at 2.21 Å (6 O), In at 2.27 Å (6 O)", "Bader_charge_e": 0.57}]}, "end_over_the_start_eV": {"r²SCAN": 0.29, "HSE06": 0.36, "DD-PBE0": 0.36, "HISS": 0.42, "HSE06, relaxed": 0.36}, "barrier_eV": {"r²SCAN": 0.66, "HSE06": 0.73, "DD-PBE0": 0.73, "HISS": 0.82, "HSE06, relaxed": 0.74}, "barrier's_range_across_methods": {"eV": 0.17, "percent_of_their_mean": 23}, "repeats": [{"method": "Exact exchange with RPA correlation in our DFT code, on r²SCAN's orbitals, with a screening cutoff of 200 eV and at the same k-point and structures. The program warns of so coarse a mesh, but in one InGaZnO₄ cell a 2×2×2 one moved a level and two barriers by under 0.01 eV (about 1% of a barrier).", "barrier_eV": 0.74}], "zero-point_change_eV": -0.05, "other_saddles_that_slow_it": [{"over_r²SCAN's_highest_eV": {"r²SCAN": -0.02, "HSE06": -0.1, "DD-PBE0": -0.09, "HISS": -0.15}, "imaginary_wavenumber_cm⁻¹": 517, "zero-point_change_eV": -0.05, "prefactor_THz": {"100 °C": 60.0, "250 °C": 50.0, "400 °C": 47.0}}, {"over_r²SCAN's_highest_eV": {"r²SCAN": -0.08, "HSE06": -0.1, "DD-PBE0": -0.09, "HISS": -0.08}, "imaginary_wavenumber_cm⁻¹": 690, "zero-point_change_eV": -0.13, "prefactor_THz": {"100 °C": 190.0, "250 °C": 68.0, "400 °C": 39.0}}], "rates": {"100 °C": {"prefactor_THz": 71.0, "log10_of_the_rate_per_second": {"r²SCAN": 4.7, "HSE06": 3.9, "DD-PBE0": 3.9, "HISS": 2.7, "HSE06, relaxed": 3.9}, "range_in_decades": 2.0, "H's_rate_over_D's": 1.5}, "250 °C": {"prefactor_THz": 60.0, "log10_of_the_rate_per_second": {"r²SCAN": 7.1, "HSE06": 6.6, "DD-PBE0": 6.6, "HISS": 5.8, "HSE06, relaxed": 6.6}, "range_in_decades": 1.4, "H's_rate_over_D's": 1.5}, "400 °C": {"prefactor_THz": 55.0, "log10_of_the_rate_per_second": {"r²SCAN": 8.5, "HSE06": 8.1, "DD-PBE0": 8.1, "HISS": 7.4, "HSE06, relaxed": 8.1}, "range_in_decades": 1.1, "H's_rate_over_D's": 1.5}}, "notes": ["Its rates, and H's over D's (in r²SCAN), count the other saddles given too, while the barrier and the prefactor beside them are those of r²SCAN's highest alone. A height over it is from single points at both saddles, as the search left them, with spin tested only at a narrow gap. Relaxed HSE06 takes HSE06's."]}, {"hop": "the proton moves to another O", "saddles_on_the_way": 1, "H_moves_Å": [2.01], "film's_change": {"furthest_move": "In by 0.47 Å", "bonds_broken": "1 In–O"}, "saddle": {"its_unstable_mode_moves_most": "H", "hydrogen": [{"nearest_O_Å": 1.209, "next_O_Å": 1.29, "between_those_O_Å": 2.49, "nearest_O's_metals": "Zn at 2.03 Å (4 O), In at 2.26 Å (5 O), In at 2.28 Å (6 O)", "Bader_charge_e": 0.58}], "atoms_within_3.5_Å_of_the_moving_H_xyz": "H 0.00 0.00 0.00; O -0.97 -0.35 -0.63; O 1.03 0.27 0.73; Zn -1.18 -1.54 1.00; O 0.51 -2.32 0.28; Zn -0.01 1.31 2.03; In 0.50 -1.60 -1.79; O 0.04 2.09 -1.39; In 2.13 1.32 -0.82; In -1.99 1.69 -0.68; O -1.40 -0.12 2.31; In 1.96 -1.65 1.59; O 2.11 -0.34 -2.13; O -0.82 2.85 1.00", "imaginary_wavenumber_cm⁻¹": 1041}, "end": {"hydrogen_is": "a hydroxyl", "hydrogen": [{"nearest_O_Å": 0.99, "next_O_Å": 1.81, "between_those_O_Å": 2.8, "nearest_O's_metals": "Zn at 2.09 Å (4 O), In at 2.28 Å (5 O), In at 2.28 Å (5 O)", "Bader_charge_e": 0.59}]}, "end_over_the_start_eV": {"r²SCAN": 0.28, "HSE06": 0.29, "DD-PBE0": 0.28, "HISS": 0.33, "HSE06, relaxed": 0.28}, "barrier_eV": {"r²SCAN": 0.71, "HSE06": 0.69, "DD-PBE0": 0.7, "HISS": 0.72, "HSE06, relaxed": 0.69}, "barrier's_range_across_methods": {"eV": 0.03, "percent_of_their_mean": 4}, "zero-point_change_eV": -0.11, "rates": {"100 °C": {"prefactor_THz": 370.0, "log10_of_the_rate_per_second": {"r²SCAN": 5.0, "HSE06": 5.2, "DD-PBE0": 5.1, "HISS": 4.9, "HSE06, relaxed": 5.2}, "range_in_decades": 0.4, "H's_rate_over_D's": 5.5}, "250 °C": {"prefactor_THz": 98.0, "log10_of_the_rate_per_second": {"r²SCAN": 7.2, "HSE06": 7.3, "DD-PBE0": 7.3, "HISS": 7.1, "HSE06, relaxed": 7.3}, "range_in_decades": 0.3, "H's_rate_over_D's": 3.3}, "400 °C": {"prefactor_THz": 51.0, "log10_of_the_rate_per_second": {"r²SCAN": 8.4, "HSE06": 8.5, "DD-PBE0": 8.5, "HISS": 8.3, "HSE06, relaxed": 8.5}, "range_in_decades": 0.2, "H's_rate_over_D's": 2.5}}}, {"hop": "the proton moves to another O", "saddles_on_the_way": 2, "H_moves_Å": [4.31], "film's_change": {"furthest_move": "Zn by 0.47 Å"}, "saddle": {"its_unstable_mode_moves_most": "H", "hydrogen": [{"nearest_O_Å": 0.978, "next_O_Å": 2.18, "between_those_O_Å": 2.67, "nearest_O's_metals": "Zn at 2.07 Å (4 O), Zn at 2.07 Å (5 O), In at 2.21 Å (6 O)", "Bader_charge_e": 0.58}], "atoms_within_3.5_Å_of_the_moving_H_xyz": "H 0.00 0.00 0.00; O 0.26 -0.88 0.33; Zn -0.85 -0.10 1.89; Zn 1.39 -0.75 -1.41; O -1.78 -0.18 -1.25; O 2.09 1.07 -0.11; O -0.35 1.79 1.55; In -1.24 -2.17 -0.67; O 0.36 -2.29 -2.20; O 1.20 0.48 -2.95; O -2.69 0.43 1.73; Zn -3.17 0.69 -0.27; In -0.98 3.15 -0.09; In -1.08 0.70 -3.05; In 1.75 2.35 1.54; O -0.91 2.47 -2.01; O -0.13 -1.30 3.17", "imaginary_wavenumber_cm⁻¹": 302}, "end": {"hydrogen_is": "a hydroxyl", "hydrogen": [{"nearest_O_Å": 1.017, "next_O_Å": 1.6, "between_those_O_Å": 2.58, "nearest_O's_metals": "Zn at 2.03 Å (4 O), Zn at 2.09 Å (5 O), In at 2.32 Å (6 O), In at 2.43 Å (6 O)", "Bader_charge_e": 0.61}]}, "end_over_the_start_eV": {"r²SCAN": 0.6, "HSE06": 0.62, "DD-PBE0": 0.62, "HISS": 0.67}, "barrier_eV": {"r²SCAN": 0.84, "HSE06": 0.87, "DD-PBE0": 0.87, "HISS": 0.91, "HSE06, relaxed": 0.87}, "barrier's_range_across_methods": {"eV": 0.08, "percent_of_their_mean": 9}, "zero-point_change_eV": -0.04, "rates": {"100 °C": {"prefactor_THz": 110.0, "log10_of_the_rate_per_second": {"r²SCAN": 2.8, "HSE06": 2.2, "DD-PBE0": 2.3, "HISS": 1.7, "HSE06, relaxed": 2.3}, "range_in_decades": 1.1, "H's_rate_over_D's": 1.4}, "250 °C": {"prefactor_THz": 94.0, "log10_of_the_rate_per_second": {"r²SCAN": 5.9, "HSE06": 5.6, "DD-PBE0": 5.6, "HISS": 5.2, "HSE06, relaxed": 5.6}, "range_in_decades": 0.8, "H's_rate_over_D's": 1.4}, "400 °C": {"prefactor_THz": 89.0, "log10_of_the_rate_per_second": {"r²SCAN": 7.7, "HSE06": 7.4, "DD-PBE0": 7.4, "HISS": 7.1, "HSE06, relaxed": 7.4}, "range_in_decades": 0.6, "H's_rate_over_D's": 1.3}}, "notes": ["At the end, relaxing in HSE06 led to another structure, with a move of 0.7 Å, so that has no value."]}]}, {"charge": "−1", "start": {"hydrogen_is": "H on metal", "hydrogen": [{"nearest_O_Å": 2.63, "its_metals": "Zn at 1.76 Å (4 O), In at 2.01 Å (4 O)", "Bader_charge_e": -0.44}]}, "search": "22 relaxations at neighbouring places, 13 NEBs and 18 saddles, after pooling with another search in this cell", "ionising": "It can give electrons to the conduction band, as it becomes a hydroxyl. In r²SCAN the lowest such way found has its top 0.92 eV over the start. That is only an upper bound, and has no rate, since the band lies well over its true edge at this k-point. That way is lower than any hop that was found at this charge, so in r²SCAN it would probably ionise first.", "hops": [{"hop": "H moves among the metals", "saddles_on_the_way": 2, "at_the_highest": "a rearrangement on the way", "H_moves_Å": [1.87], "film's_change": {"furthest_move": "O by 1.67 Å", "move_over_0.5_Å": "6 O and 2 In", "bonds_broken": "5 In–O", "bonds_made": "4 In–O and 1 Zn–O"}, "saddle": {"its_unstable_mode_moves_most": "O", "hydrogen": [{"nearest_O_Å": 2.402, "its_metals": "In at 1.81 Å (5 O), In at 2.15 Å (6 O)", "Bader_charge_e": -0.43}], "moving_O's_metals": "In at 2.06 Å (5 O), In at 2.10 Å (6 O), In at 2.41 Å (5 O), In at 2.52 Å (6 O)", "atoms_within_3.5_Å_of_the_moving_O_xyz": "O 0.00 0.00 0.00; In -0.27 -0.07 2.04; In -0.63 -1.90 -0.62; In 0.95 0.64 -2.12; In -2.43 0.65 -0.15; O -0.81 1.77 -1.63; O -1.49 1.81 1.34; O -1.13 -2.01 1.47; O -0.36 -0.92 -2.63; O 1.55 -2.40 -0.35; H 1.95 1.86 -1.21; In -0.31 3.07 -0.16; Zn 2.89 -1.16 0.73; O -2.82 -1.29 -1.09; O 1.12 1.22 2.95", "imaginary_wavenumber_cm⁻¹": 81}, "end": {"hydrogen_is": "H on metal", "hydrogen": [{"nearest_O_Å": 2.461, "its_metals": "In at 1.80 Å (5 O), In at 2.12 Å (6 O)", "Bader_charge_e": -0.43}]}, "end_over_the_start_eV": {"r²SCAN": 0.64, "HSE06": 0.69, "DD-PBE0": 0.69, "HISS": 0.92}, "barrier_eV": {"r²SCAN": 1.08, "HSE06": 1.16, "DD-PBE0": 1.16, "HISS": 1.43, "HSE06, relaxed": 1.16}, "barrier's_range_across_methods": {"eV": 0.35, "percent_of_their_mean": 29}, "repeats": [{"method": "Exact exchange with RPA correlation in our DFT code, on r²SCAN's orbitals, with a screening cutoff of 200 eV and at the same k-point and structures. The program warns of so coarse a mesh, but in one InGaZnO₄ cell a 2×2×2 one moved a level and two barriers by under 0.01 eV (about 1% of a barrier).", "barrier_eV": 1.12}], "zero-point_change_eV": -0.05, "rates": {"100 °C": {"prefactor_THz": 110.0, "log10_of_the_rate_per_second": {"r²SCAN": -0.6, "HSE06": -1.7, "DD-PBE0": -1.7, "HISS": -5.3, "HSE06, relaxed": -1.7}, "range_in_decades": 4.7, "H's_rate_over_D's": 0.9}, "250 °C": {"prefactor_THz": 95.0, "log10_of_the_rate_per_second": {"r²SCAN": 3.6, "HSE06": 2.8, "DD-PBE0": 2.8, "HISS": 0.2, "HSE06, relaxed": 2.8}, "range_in_decades": 3.4, "H's_rate_over_D's": 0.9}, "400 °C": {"prefactor_THz": 93.0, "log10_of_the_rate_per_second": {"r²SCAN": 5.9, "HSE06": 5.3, "DD-PBE0": 5.3, "HISS": 3.3, "HSE06, relaxed": 5.3}, "range_in_decades": 2.6, "H's_rate_over_D's": 0.9}}, "notes": ["At the end, relaxing in HSE06 led to another structure, with a move of 0.7 Å, so that has no value."]}, {"hop": "H moves among the metals", "saddles_on_the_way": 1, "H_moves_Å": [3.48], "film's_change": {"furthest_move": "O by 0.72 Å", "move_over_0.5_Å": "1 O", "bonds_made": "1 In–O"}, "saddle": {"its_unstable_mode_moves_most": "H", "hydrogen": [{"nearest_O_Å": 2.246, "its_metals": "In at 1.80 Å (4 O), In at 1.93 Å (5 O)", "Bader_charge_e": -0.35}], "atoms_within_3.5_Å_of_the_moving_H_xyz": "H 0.00 0.00 0.00; In -0.61 1.62 -0.51; In 1.70 -0.79 -0.48; O -0.20 -1.13 1.93; O -2.20 0.21 -0.43; O 1.72 1.43 -0.35; O 0.20 -2.20 -0.98; In -1.86 -1.52 -1.72; In -2.38 -0.87 1.59; Zn 1.26 0.05 2.72; Zn -0.37 -2.86 0.82; O 2.66 -0.43 1.38; O -0.73 -0.53 -3.24; O -2.37 -2.49 0.25", "imaginary_wavenumber_cm⁻¹": 100}, "end": {"hydrogen_is": "H on metal", "hydrogen": [{"nearest_O_Å": 2.346, "its_metals": "In at 1.95 Å (4 O), In at 1.99 Å (5 O)", "Bader_charge_e": -0.43}]}, "end_over_the_start_eV": {"r²SCAN": 0.85, "HSE06": 0.83, "DD-PBE0": 0.83, "HISS": 0.91, "HSE06, relaxed": 0.83}, "barrier_eV": {"r²SCAN": 1.25, "HSE06": 1.15, "DD-PBE0": 1.16, "HISS": 1.16, "HSE06, relaxed": 1.15}, "barrier's_range_across_methods": {"eV": 0.1, "percent_of_their_mean": 8}, "zero-point_change_eV": 0.03, "rates": {"100 °C": {"prefactor_THz": 2.1, "log10_of_the_rate_per_second": {"HSE06": -3.2, "DD-PBE0": -3.3, "HISS": -3.3, "HSE06, relaxed": -3.2}, "range_in_decades": 0.1, "H's_rate_over_D's": 0.9}, "250 °C": {"prefactor_THz": 3.0, "log10_of_the_rate_per_second": {"HSE06": 1.4, "DD-PBE0": 1.3, "HISS": 1.3, "HSE06, relaxed": 1.4}, "range_in_decades": 0.1, "H's_rate_over_D's": 1.0}, "400 °C": {"prefactor_THz": 3.5, "log10_of_the_rate_per_second": {"HSE06": 3.9, "DD-PBE0": 3.9, "HISS": 3.9, "HSE06, relaxed": 3.9}, "range_in_decades": 0.1, "H's_rate_over_D's": 1.0}}, "notes": ["At the saddle, in r²SCAN, the highest filled level lies over the conduction edge or within 0.3 eV of it, so in a larger cell the band may take its electrons."]}, {"hop": "H moves among the metals", "saddles_on_the_way": 1, "H_moves_Å": [3.96], "film's_change": {"furthest_move": "O by 0.84 Å", "move_over_0.5_Å": "1 O", "bonds_broken": "1 In–O", "bonds_made": "1 In–O"}, "saddle": {"its_unstable_mode_moves_most": "H", "hydrogen": [{"nearest_O_Å": 2.1, "its_metals": "In at 1.73 Å (4 O), In at 2.04 Å (5 O)", "Bader_charge_e": -0.38}], "atoms_within_3.5_Å_of_the_moving_H_xyz": "H 0.00 0.00 0.00; In 1.13 -0.23 1.29; In -0.04 0.48 -1.98; O -1.57 -0.86 -1.10; O 0.76 2.02 1.27; O 2.00 0.07 -1.60; O 0.14 -2.19 1.37; O -0.60 2.33 -1.08; In -0.80 -2.66 -0.46; O -0.03 -0.08 3.12; O 3.18 -0.40 1.07; Zn -1.24 -1.66 2.68; In 1.32 3.13 -0.52; In -3.37 0.00 -0.79", "imaginary_wavenumber_cm⁻¹": 74}, "end": {"hydrogen_is": "H on metal", "hydrogen": [{"nearest_O_Å": 2.307, "its_metals": "In at 1.81 Å (4 O), In at 2.15 Å (5 O), In at 2.42 Å (5 O)", "Bader_charge_e": -0.43}]}, "end_over_the_start_eV": {"r²SCAN": 1.2, "HSE06": 1.08, "DD-PBE0": 1.08, "HISS": 1.06, "HSE06, relaxed": 1.08}, "barrier_eV": {"r²SCAN": 1.36, "HSE06": 1.16, "DD-PBE0": 1.17, "HISS": 1.04, "HSE06, relaxed": 1.15}, "barrier's_range_across_methods": {"eV": 0.32, "percent_of_their_mean": 27}, "zero-point_change_eV": 0.07, "rates": {"100 °C": {"prefactor_THz": 0.54, "log10_of_the_rate_per_second": {"r²SCAN": -6.6, "HSE06": -3.9, "DD-PBE0": -4.1, "HISS": -2.3, "HSE06, relaxed": -3.8}, "range_in_decades": 4.3, "H's_rate_over_D's": 0.8}, "250 °C": {"prefactor_THz": 0.9, "log10_of_the_rate_per_second": {"r²SCAN": -1.1, "HSE06": 0.8, "DD-PBE0": 0.7, "HISS": 2.0, "HSE06, relaxed": 0.8}, "range_in_decades": 3.1, "H's_rate_over_D's": 0.9}, "400 °C": {"prefactor_THz": 1.1, "log10_of_the_rate_per_second": {"r²SCAN": 1.9, "HSE06": 3.4, "DD-PBE0": 3.3, "HISS": 4.3, "HSE06, relaxed": 3.4}, "range_in_decades": 2.4, "H's_rate_over_D's": 0.9}}, "notes": ["In HISS there is little or no barrier back, so the end wouldn't last."]}]}], "note_on_the_runs": "A run of rough relaxations has up to four, with the time of all and the steps of the longest.", "run_times": ["rough r²SCAN relaxations of a search, in our DFT code, 34 runs (175 atoms): 63 to 585 s each on 8 vCPUs (AMD EPYC, Intel Xeon).", "rough r²SCAN bands, with their saddles and descents, in our DFT code, 92 runs (175 atoms): 129 to 2,650 s each on 8 vCPUs (AMD EPYC, Intel Xeon).", "r²SCAN saddle search and single point, in our DFT code, 7 runs (175 atoms): 205 to 683 s each on 8 vCPUs (AMD EPYC, AMD EPYC 9755, Intel Xeon).", "single points in HSE06, DD-PBE0, HISS, with the search for lower states, in our DFT code, 12 runs (175 atoms): 39 to 105 s each on one H100.", "HSE06 saddle search and single point, in our DFT code, 6 runs (175 atoms): 31 to 34 s each on one H100.", "r²SCAN relaxation and single point, in our DFT code, 6 runs (175 atoms): 187 to 560 s each on 8 vCPUs (AMD EPYC, Intel Xeon).", "HSE06 relaxation and single point, in our DFT code, 6 runs (175 atoms): 23 to 27 s each on one H100.", "the whole cell's rough r²SCAN force constants, by finite differences, in our DFT code, 7 runs (175 atoms): 14,232 to 32,368 s each on 4 vCPUs (AMD EPYC, Intel Xeon).", "single point with r²SCAN, then the RPA, in our DFT code, 4 runs (175 atoms): 323 to 333 s each on one H100.", "a rough r²SCAN saddle and its descents, in our DFT code, 2 runs (175 atoms): 456 to 506 s each on 4 vCPUs (Intel Xeon).", "the whole cell's rough r²SCAN force constants, by finite differences, in our DFT code, 3 runs (175 atoms): 203 to 238 s each on one H100.", "single points in r²SCAN, HSE06, DD-PBE0, HISS, with the search for lower states, in our DFT code, 4 runs (175 atoms): 41 to 53 s each on one H100."]}